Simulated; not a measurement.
{"formula": "MgNiRuIn", "space_group": "F-43m", "property": "orbital make-up of the electronic states", "method": {"name": "r²SCAN, with Löwdin's projections of the states", "program": "our DFT code", "known_error": "In our tests on 61 crystals, our DFT code and VASP agreed within 0.05 eV on a centre and 1 point on a share nine times in ten, but another choice of orbitals often changes a share by 10 to 60% of itself, and typically moves a centre by 0.1 eV, or by 0.3 for an early metal's d and 0.7 for a metal's p."}, "notes": ["Our DFT code projects the states on free atoms' orbitals, made orthogonal by Löwdin's method, and our own script averages over energy, so counts and shares are approximate.", "A shell's centre is the mean energy of the middle 80% of its filled states, over all its element's atoms, and its marks are the means around their 10% and 90% points. Its count includes its share of the bonds, so a formally empty shell has one too.", "Energies are from the Fermi level, and states are counted down to −12 eV, or −17 for In 5s and In 5p. A shell may have gaps between its marks, so its centre is a mean and needn't be a level. Weight in a distant band can pull a mark far out, and the centre too.", "Densities of states are of both spins, and are converged to about 5%, except beside narrow peaks and in dips. Those at the Fermi level are averaged over about 0.1 eV, so beside a steep edge they take in its tail.", "The rest of the states lies in shells that aren't named, such as most elements' outer s, or in no orbital, as between the atoms. Most metals' empty p shells aren't projected on, so their neighbours' counts and shares take in part of that weight.", "These states are calculated without spin–orbit coupling, which would split In 5p."], "values": {"filled_shells": {"Ni 3d": {"electrons_per_atom": 9.0, "centre_eV": -1.5, "lower_mark_eV": -2.6, "upper_mark_eV": -0.7}, "Ru 4d": {"electrons_per_atom": 7.8, "centre_eV": -1.58, "lower_mark_eV": -3.6, "upper_mark_eV": -0.5}, "In 5s": {"electrons_per_atom": 1.2, "centre_eV": -6.34, "lower_mark_eV": -8.0, "upper_mark_eV": -3.2}, "In 5p": {"electrons_per_atom": 2.5, "centre_eV": -3.2, "lower_mark_eV": -5.5, "upper_mark_eV": -1.2}}, "states_at_the_fermi_level_per_eV_per_atom": 0.44, "mean_states_per_eV_per_atom_in_ranges_from_the_fermi_level": {"−1.5 to 0 eV": 1.69, "−0.3 to 0 eV": 0.52, "0 to 0.3 eV": 0.34, "0 to 1.5 eV": 0.39}, "shares_at_the_fermi_level_percent": {"Ru 4d": 53, "Ni 3d": 26, "In 5p": 10, "In 5s": 2, "the rest": 9}, "states_at_the_fermi_level_per_eV_per_atom_of_its_element": {"Ni 3d": 0.46, "Ru 4d": 0.92, "In 5s": 0.037, "In 5p": 0.17}}, "structure": {"cell": {"a": 6.218}, "sites": [["Mg", "4a", 0, 0, 0], ["Ni", "4c", 0.25, 0.25, 0.25], ["Ru", "4d", 0.75, 0.75, 0.75], ["In", "4b", 0.5, 0.5, 0.5]], "relaxed_in": "r²SCAN", "starting_structure": "a calculated one from the Open Quantum Materials Database"}, "ground_state": {"method": "r²SCAN", "program": "our DFT code", "energy_above_hull_meV_per_atom": 79, "magnetic_order": "none"}, "notes_on_the_results": {"notes": ["Within 1.5 eV of the Fermi level the density of states, per eV and atom and averaged over about 0.1 eV, is highest (3.28) at −0.75 eV. It stays above half of that from −0.93 to −0.58 eV. Within 1.5 eV of the Fermi level it is lowest (0.20) at +0.35 eV."]}, "run_times": {"this_property": ["Our DFT code, r²SCAN single point with density of states (4 atoms, 10×10×10 k-mesh, 18×18×18 k-mesh for the density of states): 16 s on 4 vCPUs (AMD EPYC)."]}}